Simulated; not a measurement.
{"formula": "SrFeCoGe2", "space_group": "I-4m2", "property": "surface energy and work function", "of": {"face": "(0 0 1)", "termination": "half a plane of Sr, with Ge at 1.46 Å beneath it as cut"}, "method": {"name": "r²SCAN on a slab", "program": "dft", "known_error": "In our r²SCAN tests on four faces of Fe and Ni, work functions were 0.25 to 1.0 eV too low, and Fe's mean surface energy matched measurement; other magnets' are untested."}, "notes": ["The slab was started in the crystal's magnetic order, and no other was tried at the face.", "The surface stress is rough: in our test on one face of a metal, it went from 0.8 to 1.9 N/m with the mesh and the thickness.", "The moments are sizes, for each element's outermost atoms, however deep those lie. Each is within a sphere whose radius is about 0.4 of its atom's shortest bond, so a change in that bond at the face changes the value by that alone.", "The cut leaves half of one plane on each side, and a face that ends in a whole plane can have very different values.", "The cut breaks 23.1 Sr–Ge (3.27 to 3.30 Å), 11.5 Sr–Co (3.37 Å) and 11.5 Sr–Fe (3.37 Å) bonds per nm², for the two new faces together.", "The slab is bare and stoichiometric. A learned potential (PET-OMat) chose its cut and starting positions, from which r²SCAN relaxed it. A reconstruction may have been missed, and no other thickness was tried.", "The remaining notes are on the crystal's structure and ground state.", "r²SCAN puts the magnetic metals Cr, Fe and Co too low in energy beside many of their compounds, so one that has been made can seem unstable, most of all where that element is among its competing phases.", "r²SCAN can give a metal moments that are too large, or that the real one lacks, and can choose the wrong order."], "caution": "The crystal's structure or ground state is in some doubt; see the notes after the results.", "structure": {"cell": {"a": 4.163, "c": 10.591}, "sites": [["Sr", "2a", 0, 0, 0], ["Fe", "2c", 0, 0.5, 0.25], ["Co", "2d", 0, 0.5, 0.75], ["Ge", "4e", 0, 0, 0.3622]], "relaxed_in": "r²SCAN", "starting_structure": "a calculated one from the Alexandria database", "slab": {"atoms": 20, "thickness_A": 10.6, "surface_cell": {"a": 5.93, "b": 5.85, "gamma": 90.0}}}, "values": {"surface_energy_J_per_m2": 0.98, "work_function_eV": 1.7, "tensile_surface_stress_averaged_over_directions_N_per_m": 0.9, "outer_atoms_move_out_from_slab_middle_A": {"Sr": -0.23}, "moment_within_spheres_of_topmost_atoms_μB": {"Fe": 2.62, "Co": 1.54}, "their_moment_within_spheres_in_the_crystal_μB": {"Fe": 2.56, "Co": 1.34}}, "ground_state": {"method": "r²SCAN", "program": "dft", "energy_above_hull_meV_per_atom": 142, "magnetic_order": "antiferromagnetic"}, "notes_on_the_results": {"notes": ["The remaining notes are on the crystal's structure and ground state.", "In its magnetic order, a distortion strains the crystal by up to 0.7%, which is averaged out in the structure that is given."]}, "run_times": {"this_property": ["The learned potential PET-OMat, first guess at the structure, which DFT may not use (10 atoms): 8 s on 4 vCPUs (AMD EPYC).", "The learned potential PET-OMat, screening and relaxations of candidate slabs, 3 runs (at most 96 atoms): from 63 s (1 face) to 2.8 min (12 faces) on 16 vCPUs (AMD EPYC), summing to 6.2 min.", "r²SCAN relaxation in a fixed cell, 4 runs (spin-polarised, cell with vacuum): from 2.1 min (30 atoms, 30 k-points, 6 steps) to 6.4 min (40 atoms, 25 k-points, 7 steps) on 16 vCPUs, summing to 14 min.", "r²SCAN relaxation in a fixed cell (80 atoms, 15 k-points, spin-polarised, cell with vacuum, 8 steps): 24 min on 32 vCPUs (Intel Xeon).", "r²SCAN single point, 9 runs (spin-polarised): from 2.2 min (10 atoms, 1,300 k-points) to 30 min (80 atoms, 28 k-points, cell with vacuum) on 16 vCPUs (Intel Xeon), summing to 82 min.", "Together these used 40 vCPU-hours.", "These runs were for 5 cuts of its faces together."]}}